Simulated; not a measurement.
{"formula": "KBO2", "space_group": "R-3c", "property": "dielectric response", "method": {"name": "r²SCAN perturbation theory, at 0 K", "program": "dft", "known_error": "In our tests against measurements, in r²SCAN, electronic permittivities of main-group and closed-shell compounds were typically 4% too high (65 crystals), and static ones under 20 were 4% off (85, mostly measured at room temperature)."}, "notes": ["The indices and the reflectance, at normal incidence, hold well below the gap and above the vibrations, and the polarisability is by Clausius and Mossotti's relation. A single permittivity is a mean over directions, and the single index and the reflectance follow from the mean electronic permittivity. The principal indices are listed lowest first, and the birefringence is their spread.", "Tensors have x along a and y in the plane of a and b, and a Born tensor is that of the atom at its site's listed position, with a row for each direction of the field. An element's sites are numbered in the structure's order.", "The listed frequencies are harmonic, at Γ and transverse, with each degenerate set given once. Stability away from Γ wasn't calculated.", "The remaining notes are on the crystal's structure and ground state.", "The gap in r²SCAN is typically 20 to 30% too narrow, by our tests."], "values": {"static_permittivity": 5.41, "electronic_permittivity": 2.32, "ionic_permittivity": 3.09, "refractive_index": 1.52, "principal_refractive_indices": [1.455, 1.557, 1.557], "birefringence": 0.102, "reflectance_below_the_gap": 0.043, "electronic_polarisability_Å3_per_formula_unit": 4.14, "static_permittivity_tensor": [[5.6, 0, 0], [0, 5.6, 0], [0, 0, 5.03]], "electronic_permittivity_tensor": [[2.42, 0, 0], [0, 2.42, 0], [0, 0, 2.12]], "born_charges_e": [{"site": "K", "mean": 1.18, "tensor": [[1.14, 0, 0], [0, 1.24, 0], [0, -0.02, 1.14]]}, {"site": "B", "mean": 1.9, "tensor": [[2.91, 0, 0], [0, 2.19, 0.01], [0, 0.01, 0.61]]}, {"site": "O1", "mean": -1.57, "tensor": [[-2.31, 0, 0], [0, -1.28, -0.03], [0, -0.01, -1.13]]}, {"site": "O2", "mean": -1.5, "tensor": [[-1.35, 0, 0], [0, -2.54, -0.03], [0, -0.03, -0.62]]}], "infrared_active_frequencies_cm-1": [86, 111, 129, 133, 139, 169, 191, 196, 202, 376, 472, 607, 716, 720, 956, 1078, 1226, 1427], "permittivity_that_each_adds": [0.15, 0.23, 0.08, 0.6, 0.32, 0.05, 0.2, 0.4, 0.63, 0.04, 0.0, 0.0, 0.0, 0.05, 0.01, 0.0, 0.18, 0.15], "other_optical_frequencies_cm-1": [58, 99, 107, 115, 119, 124, 156, 157, 165, 173, 184, 186, 200, 387, 470, 607, 609, 610, 698, 756, 772, 772, 962, 1078, 1204, 1440, 1538, 1548], "highest_polar_longitudinal_frequency_cm-1": 1513}, "measured": ["Measured: refractive index 1.45 (at 589 nm, least principal value).", "Measured: refractive index 1.45 (hexagonal, at 589 nm, along c)."], "structure": {"cell": {"a": 12.755, "c": 7.241}, "sites": [["K", "18e", 0.4391, 0, 0.25], ["B", "18e", 0.1132, 0, 0.25], ["O", "18e", 0.2163, 0, 0.25], ["O", "18e", 0.8917, 0, 0.25]], "relaxed_in": "r²SCAN", "starting_structure": "a measured one from the Crystallography Open Database"}, "ground_state": {"method": "r²SCAN", "program": "dft", "energy_above_hull_meV_per_atom": 0, "magnetic_order": "none"}, "notes_on_the_results": {"notes": ["Of the 3.09 that the ions add to the mean permittivity, 0.63 comes from the vibration at 202 cm⁻¹ (kinetic energy 52% K and 42% O), 0.60 from that at 133 cm⁻¹ (85% K and 12% O) and 0.40 from that at 196 cm⁻¹ (90% O and 10% K). The lowest vibration that adds 0.1 or more is at 86 cm⁻¹ (55% K and 38% O), and adds 0.15. The polar vibrations' mean frequency, weighted by what each adds and taken over inverse squares, is 156 cm⁻¹.", "The lowest optical vibration's kinetic energy is 54% O, 24% K and 21% B, and the highest one's 73% B and 27% O.", "The structure's symmetry forbids piezoelectricity."]}, "run_times": {"this_property": ["r²SCAN DFPT Γ-point phonons, permittivity and Born charges with their ground state (24 atoms, 28 k-points, further k-points of its own for the field's response): 2.1 min on 4 vCPUs (Intel Xeon 6975P-C)."]}}